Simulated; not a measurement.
{"formula": "CuCrO2", "space_group": "R-3m", "property": "the optical frequencies, with the atoms that move in each", "method": {"name": "lattice dynamics at Γ, starting from the crystal as relaxed in PBEsol", "program": "our DFT code", "run_in": "PBEsol", "as_run": ["Our DFT code calculated the vibrations at Γ by perturbation theory in PBEsol, for the relaxed crystal, in its magnetic order and averaged over that order's domains."], "in_general": "The harmonic frequencies at the zone centre of the primitive cell are calculated in the ground state's own method and magnetic order, for a metal or an insulator. They leave out the longitudinal shift, anharmonicity and the rest of the zone, so they can't show that a crystal is stable. Against 15 or more crystals' measurements, r²SCAN's and HSE06's highest frequency was typically 2 or 3% off, more if soft. Our DFT code gives the force constants, or VASP the forces on displaced atoms, from which our own scripts take them. The scripts impose the crystal's symmetry and the acoustic sum rule, and find the modes."}, "notes": ["Our DFT code calculated the vibrations at Γ by perturbation theory in PBEsol, for the relaxed crystal, in its magnetic order and averaged over that order's domains."], "values": {"lowest_optical_vibration_at_Γ_in_cm⁻¹": 140, "highest_vibration_at_Γ_without_the_longitudinal_shift_in_cm⁻¹": 688}, "structure": {"cell": {"a": 2.895, "c": 17.256}, "sites": [["Cu", "3a", 0, 0, 0], ["Cr", "3b", 0, 0, 0.5], ["O", "6c", 0, 0, 0.1063]], "relaxed_in": "PBEsol", "starting_structure": "a measured one from the Crystallography Open Database"}, "notes_on_the_results": {"notes": ["Optical vibrations at Γ in cm⁻¹, each with the element that has the largest share of its kinetic energy: 140 (×2, 56% Cu), 376 (52% Cr), 445 (×2, 100% O), 505 (×2, 67% O), 675 (100% O), 688 (78% O). In a polar crystal these are the transverse frequencies.", "Each element's frequency in cm⁻¹, if one of its atoms moved in every primitive cell, all in step, with the other atoms held, as a root mean square over sites and directions: Cu 212, Cr 323 and O 511. That leaves out the forces between an atom and its own copies, the nearest 2.9 Å away, so an atom that moved alone could be far faster. The root mean square of all the frequencies at Γ, with the three acoustic ones as zero, is 410 cm⁻¹."]}, "run_times": {"this_calculation": ["Our DFT code, PBEsol DFPT Γ-point phonons with their ground state (16 atoms, 150 k-points, spin-polarised): 9.9 min on 16 vCPUs (Intel Xeon)."]}}